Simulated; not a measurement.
{"formula": "Th2S5", "space_group": "Pbcn", "property": "point defect", "of": {"defect": "Th vacancy"}, "method": {"name": "HSE06 supercell at one k-point, with the atoms held where r²SCAN left them after a search in PBEsol, and corrected for its size", "program": "VASP 6.6.1, with our DFT code for the band gap and the permittivities, and pydefect 0.10.1 for the correction"}, "notes": ["Charges from +4 to −4 were calculated, in a supercell of 56 atoms whose images lie 10.8 Å apart. There, at one mean-value k-point, away from Γ, VASP relaxed 24 defect structures with PBEsol, and then, with r²SCAN, the best at each charge that the defect held. A relaxation stops, often at its first step in the second functional, once it is predicted to gain under 4 meV more in the first or 8 meV in the second, and that gain is counted. One that runs out of steps may have up to 50 meV left. The size correction (after Kumagai and Oba) uses a static permittivity of 18 to 33 by axis.", "The remaining notes are on the crystal's structure and ground state.", "The gap in r²SCAN is typically 20 to 30% too narrow, by our tests."], "caution": "Some of these results are doubtful; see the notes after them.", "structure": {"cell": {"a": 7.646, "b": 10.226, "c": 7.686}, "sites": [["Th", "8d", 0.2325, 0.1461, 0.0203], ["S", "4c", 0, 0.7517, 0.25], ["S", "8d", 0.0978, 0.3986, 0.1506], ["S", "8d", 0.1381, 0.1082, 0.389]], "relaxed_in": "r²SCAN", "starting_structure": "a calculated one from the Materials Project"}, "values": {"host_band_gap_eV": 2.74, "stable_charges": null, "transition_levels": [{"charges": "+2/0", "above_valence_band_eV": null, "below_conduction_band_eV": null}, {"charges": "0/-4", "above_valence_band_eV": null, "below_conduction_band_eV": null}]}, "ground_state": {"method": "r²SCAN", "program": "our DFT code", "energy_above_hull_meV_per_atom": 0, "magnetic_order": "none"}, "notes_on_the_results": {"notes": ["VASP then ran HSE06 on eight of the defect's structures and on the perfect cell, with the atoms held. Those are the states that were stable in r²SCAN or might become so, and the hybrid hasn't tested any other charge. The valence-band top is the perfect cell's highest level, moved by r²SCAN's step from its k-point to the true top, and the gap of 2.7 eV is HSE06's by our DFT code. These values leave out spin–orbit coupling, which widens the ground state's gap by 0.02 eV.", "As the Fermi level rises through the gap, the defect's charge seems to go from +2 to 0, then −4. (+2/0) isn't settled, and came out 0.28 eV above the valence-band top and 2.45 eV below the conduction-band bottom. It takes more than one electron at once (negative U), and there the charge +1 lies 0.39 eV higher. (0/−4) isn't settled: at a charge of −3, its hole might trap itself in so polar a crystal, and no distortion that would trap it was calculated. Whatever that state's energy, the charges −2 and −4 cross 0.98 eV above the valence-band top and 1.76 eV below the conduction-band bottom. The charge of 0 may not be stable at all, since the state at a charge of −3 may lie lower.", "Counting from the valence-band top, the study from r²SCAN's energies, in the same gap, has (+2/0) at 0.24 eV; (0/−1) at 0.87 eV; (−1/−4) unsettled at 0.88 eV.", "At a charge of 0, its 10 nearest S (at first 2.88 to 3.16 Å away) move by up to 0.4 Å outwards and 0.2 Å inwards, and 4 atoms have between them formed 2 S–S bonds of 2.07 Å. At a charge of +2, its 10 nearest S (at first 2.88 to 3.16 Å away) move by up to 0.3 Å outwards and 0.1 Å inwards, and 6 atoms have between them formed 3 S–S bonds of 2.07 Å. At a charge of −4, its 10 nearest S (at first 2.88 to 3.16 Å away) move by up to 0.1 Å outwards and 0.3 Å inwards, and two S have formed a bond of 2.19 Å.", "Much of the conduction-band bottom lies on Th, whose 5f levels r²SCAN misplaces, so the defect's levels are less sure than usual. That near the valence-band top, and at so high a charge, (+2/0) may not lie in the gap at all, given the error of the correction for the cell's size.", "These further numbers aren't settled. By HSE06's own states, at +4, +3, +2, +1, 0, −1, −2 and −4, (0/−4) lies 1.02 eV above the valence-band top.", "The study in r²SCAN has these doubts, which the hybrid hasn't tested. Two or more of the vacancy's holes can bond the anions around it in many ways, and the search began from few of those. In our tests on cations' vacancies a wider one lowered some states by over 1 eV, and changed the stable charges of 25 of 38, mostly by adding a positive one low in the gap. So at the charges that hold that many holes the energy may be too high, and a stable charge or a level may be missing or wrong.", "HSE06 often makes so wide a gap too narrow, by a few tenths of an eV or, in the widest, by over 2 eV, so levels may lie further from one edge or both than is given, and one just inside the true gap may be missed."], "on_the_method": {"known_error": "This sort of defect wasn't checked systematically, but donors' levels deeper than 0.1 eV were 0.3 eV from measured ones on average, and anion vacancies' 0.5 eV."}}, "run_times": {"this_property": ["Our DFT code, r²SCAN single point (28 atoms, 3×3×3 k-mesh): 25 s on 4 vCPUs (Intel Xeon).", "Our DFT code, HSE06 single point with band energies (28 atoms, 3×3×3 k-mesh, bands at 5 k-points): 3.5 min on 32 vCPUs (AMD EPYC).", "Our DFT code, r²SCAN single point with band energies (28 atoms, 32 k-points, bands at 4 k-points): 40 s on 4 vCPUs (Intel Xeon).", "Our DFT code, r²SCAN DFPT Γ-point phonons, permittivity and Born charges with their ground state (28 atoms, 36 k-points, 100-point k-mesh for the density and further k-points of its own for the field's response): 7.6 min on 16 vCPUs (Intel Xeon).", "pydefect, finite-size charge corrections, 39 runs: 1 to 4 s each on 4 vCPUs, summing to 87 s.", "Its runs, timed or not, include those on the perfect crystal, and the semilocal search for the defect's structures."]}}